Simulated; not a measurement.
{"material": "amorphous SiO₂/largely crystalline HfO₂ with an oxide layer of 75% Ra and 25% Y", "family": "dipole layers between amorphous silica and largely crystalline hafnia", "design": {"dopant": "Ra", "codopant": "Y", "share": 25}, "added_cations_1e14_per_cm2": {"Ra": 5.44, "Y": 1.81}, "method": "Learned potentials made this structure. NEP89 quenched the two films, and PET-MAD relaxed them, and then, with every mass set to 25 u, melted the middle of the stack at 5000 K, held it at 3200 K for 4.5 ps, cooled it to 1400 K in 9 ps and then to 100 K, and relaxed it. r²SCAN at 500 eV (PAW, Γ point, dipole correction) then relaxed it for up to 12 steps, towards 0.12 eV/Å. Atoms tagged 0 stayed where the potentials put them, and those tagged 2 moved as one body. The undoped stacks' and crystalline oxides' values were calculated beforehand in the DFT code, with the same PAW files. A threshold shift is the vacuum step of a blank, which is the same stack with a layer of HfO₂, less this stack's.", "check_against_measurements": "This method missed its check: for six elements, differences between mean shifts were 0.32 V off, where 0.25 was allowed and predicting no change gives 0.44. That supports a large change's direction, and not its size. The other quantities are unchecked. No measured shift was compared for Ra. Measured with Y alone, in other stacks: −0.14 V for 0.1 nm of its oxide, and −0.22 V for 0.7 nm (Zheng et al., IEEE Transactions on Electron Devices, 2022).", "limits": "There is no silicon channel, gate metal or fixed charge, and the layer was put at the interface by hand. The potentials have no explicit long-range electrostatics. PET-MAD's energies favour large dipoles more than r²SCAN's do, so it probably exaggerates differences between layers. The slab's free faces can set its gap. The melt's height is fixed by an assumed volume for each oxide, which the added thickness mostly repeats.", "note": "This is one small glass. Its step scatters from glass to glass by 0.6 to 1.2 V, depending on the layer, so only the mean of many is a prediction. A state's shares are as the DFT code divides it among the atoms, and another division would give other shares.", "zero_of_the_shifts": "The blank only adds HfO₂ to HfO₂, which should shift nothing, yet its vacuum step lies 0.26 ± 0.05 V from that of the stack with no layer, for an unknown cause. So the zero of these shifts is unsure by about that much, and those from the blank were mostly more negative than the measured ones.", "threshold_shift_of_all_cells_V": {"mean": -0.952, "standard_error": 0.089, "cells": 128, "mean_from_the_stack_with_no_layer": -0.687}, "r2SCAN": {"vacuum_step_hafnia_less_silica_eV": 1.117, "slab_gap_eV": 2.963, "highest_filled_state_shares": {"Si": 0.0, "O": 0.94, "Hf": 0.05, "Ra": 0.01, "Y": 0.0}, "lowest_empty_state_shares": {"Si": 0.22, "O": 0.67, "Hf": 0.0, "Ra": 0.01, "Y": 0.1}, "threshold_shift_V": -2.522, "largest_force_left_eV_per_angstrom": 0.089, "dopants": {"Ra": {"effective_coordination_number": 6.1, "oxygen_bond_angstrom": 2.812, "share_of_its_oxygens_on_Si": 0.3, "share_of_its_oxygens_on_Hf": 0.73}, "Y": {"effective_coordination_number": 4.13, "oxygen_bond_angstrom": 2.161, "share_of_its_oxygens_on_Si": 0.89, "share_of_its_oxygens_on_Hf": 0.11}}, "Si_O_Si_bridges": 43, "oxygens_on_one_Si": 10, "O_O_bonds": 0}, "structure_from_the_learned_potentials": {"cell_angstrom": [10.5, 10.5, 30.0], "elements": "Si O Si O O Si Si O Si O O O O Si O Si O O O O Si O Si O O Si Si Si O O O O Si O O Si O O O Si O O O Si O Si O O O O O O O Si Si O O O O O O O Si Si Si O Si O O Si O O O Hf O O O Hf Hf O Hf O O O O O O O O O O Hf O O O Hf O O O Hf O O O O O Hf O O O Hf O Hf O Hf Hf O Hf O O O O O Hf Hf O Hf Hf O O O Hf O Hf Hf O O Hf O O O Hf O Hf Hf O O O Ra Ra O O O Y Ra O Ra Y Ra O O Ra", "tags": "00001100011011111111101000011110101011010100110101001100111000000000110012211121221212212221111111212211222122122122121112221111221221122122211111111111111111111", "positions_angstrom": [[4.75, 7.036, 8.756], [2.42, 5.132, 6.011], [0.911, 1.338, 6.276], [9.968, 1.146, 5.506], [7.473, 9.347, 10.969], [8.598, 4.934, 9.72], [4.015, 5.354, 6.388], [6.361, 6.863, 8.966], [9.177, 10.267, 5.94], [10.038, 7.936, 9.632], [7.11, 7.457, 12.715], [8.077, 5.046, 8.109], [2.692, 2.661, 12.954], [6.509, 2.556, 13.446], [7.874, 3.727, 10.483], [9.901, 9.078, 13.195], [10.182, 4.647, 9.602], [0.141, 10.158, 12.222], [4.515, 0.238, 9.392], [2.07, 9.015, 9.346], [1.298, 4.746, 9.433], [4.184, 5.686, 7.997], [3.545, 9.439, 9.959], [8.884, 2.545, 8.221], [4.571, 6.675, 5.6], [6.017, 2.934, 6.363], [1.333, 4.062, 6.604], [7.101, 9.14, 12.512], [6.812, 3.304, 18.174], [8.61, 5.407, 13.403], [3.364, 9.686, 11.532], [9.097, 10.41, 7.58], [8.359, 4.668, 14.869], [2.568, 8.235, 5.619], [5.496, 1.625, 14.204], [8.727, 3.839, 7.248], [8.373, 9.623, 13.483], [6.825, 1.389, 10.0], [7.56, 3.459, 6.159], [8.466, 6.612, 12.37], [10.188, 4.301, 6.611], [5.768, 2.987, 11.981], [1.618, 2.688, 5.77], [0.97, 7.788, 8.972], [1.663, 6.327, 9.278], [0.272, 0.944, 11.261], [4.386, 8.223, 7.696], [0.103, 2.396, 12.062], [6.209, 0.022, 7.615], [9.744, 0.76, 10.016], [0.701, 8.116, 7.437], [10.209, 9.089, 5.419], [1.811, 1.36, 10.818], [1.711, 2.793, 11.728], [6.171, 10.5, 5.985], [0.667, 1.459, 7.875], [8.355, 6.197, 10.757], [7.827, 0.632, 17.045], [4.211, 7.849, 10.082], [5.818, 1.536, 5.524], [7.659, 10.104, 5.409], [1.819, 3.884, 8.126], [4.148, 8.184, 6.074], [5.887, 1.155, 8.725], [1.2, 8.951, 6.133], [4.926, 4.071, 5.971], [9.696, 1.158, 8.465], [5.078, 9.391, 5.484], [7.656, 5.544, 16.023], [7.118, 2.497, 11.139], [1.77, 10.483, 6.145], [5.759, 2.565, 7.934], [3.519, 10.073, 19.768], [4.251, 2.544, 24.166], [0.251, 9.548, 22.578], [6.716, 4.406, 20.904], [4.335, 7.646, 20.243], [5.418, 9.496, 20.436], [6.917, 7.794, 23.064], [2.635, 7.348, 15.141], [4.254, 6.042, 24.165], [3.108, 0.794, 24.588], [8.917, 10.146, 19.61], [5.55, 7.792, 24.536], [9.532, 7.519, 20.173], [0.253, 6.046, 22.578], [5.502, 9.546, 22.58], [5.587, 7.145, 16.936], [0.298, 4.294, 24.533], [8.027, 2.544, 22.775], [8.03, 6.044, 22.773], [2.666, 8.193, 19.308], [6.746, 7.922, 20.94], [7.771, 1.89, 12.53], [9.464, 4.383, 21.041], [5.798, 6.202, 20.385], [8.967, 2.348, 19.528], [1.127, 0.822, 20.793], [8.358, 4.294, 24.586], [0.189, 5.899, 20.439], [5.499, 2.545, 22.579], [3.109, 7.795, 24.587], [3.654, 1.621, 17.952], [1.491, 7.697, 20.91], [0.248, 2.543, 22.575], [9.503, 2.543, 24.162], [3.107, 4.295, 24.591], [0.161, 9.067, 14.61], [5.549, 4.293, 24.535], [9.506, 9.543, 24.166], [6.468, 0.785, 20.792], [9.502, 6.043, 24.163], [0.301, 0.795, 24.535], [8.197, 4.259, 19.438], [1.666, 4.294, 23.062], [2.779, 9.545, 22.776], [6.008, 5.055, 17.281], [5.502, 6.044, 22.578], [1.0, 9.342, 18.88], [3.178, 10.115, 14.423], [1.567, 4.262, 20.867], [8.36, 0.796, 24.59], [4.253, 9.544, 24.165], [6.916, 0.794, 23.064], [5.695, 9.647, 13.028], [10.382, 9.284, 20.525], [7.602, 0.926, 18.99], [7.21, 5.975, 18.844], [2.776, 2.545, 22.777], [2.78, 6.043, 22.776], [3.675, 6.803, 16.741], [5.549, 0.796, 24.537], [1.666, 0.793, 23.061], [1.946, 9.288, 15.623], [7.148, 3.588, 14.486], [8.028, 9.544, 22.782], [1.668, 7.794, 23.062], [4.236, 4.924, 16.292], [8.359, 7.791, 24.59], [0.3, 7.795, 24.534], [6.915, 4.294, 23.062], [1.108, 2.436, 18.7], [2.046, 0.69, 18.524], [0.225, 2.692, 20.496], [9.682, 3.906, 15.336], [4.763, 5.233, 18.942], [3.156, 8.873, 17.277], [8.246, 8.044, 17.679], [5.195, 0.272, 16.445], [1.282, 0.402, 16.632], [2.293, 6.516, 18.217], [6.3, 9.742, 18.688], [7.973, 8.252, 9.3], [9.491, 1.28, 15.306], [1.921, 4.132, 10.81], [4.055, 7.536, 12.869], [3.94, 0.832, 12.807], [4.292, 2.929, 20.153], [9.748, 7.607, 12.53], [9.976, 5.111, 18.686], [1.382, 4.246, 16.889]]}, "structure_after_r2SCAN": {"cell_angstrom": [10.5, 10.5, 30.0], "elements": "Si O Si O O Si Si O Si O O O O Si O Si O O O O Si O Si O O Si Si Si O O O O Si O O Si O O O Si O O O Si O Si O O O O O O O Si Si O O O O O O O Si Si Si O Si O O Si O O O Hf O O O Hf Hf O Hf O O O O O O O O O O Hf O O O Hf O O O Hf O O O O O Hf O O O Hf O Hf O Hf Hf O Hf O O O O O Hf Hf O Hf Hf O O O Hf O Hf Hf O O Hf O O O Hf O Hf Hf O O O Ra Ra O O O Y Ra O Ra Y Ra O O Ra", "tags": "00001100011011111111101000011110101011010100110101001100111000000000110012211121221212212221111111212211222122122122121112221111221221122122211111111111111111111", "positions_angstrom": [[4.75, 7.036, 8.756], [2.42, 5.132, 6.011], [0.911, 1.338, 6.276], [9.968, 1.146, 5.506], [7.434, 9.385, 10.955], [8.611, 4.98, 9.704], [4.015, 5.354, 6.388], [6.361, 6.863, 8.966], [9.177, 10.267, 5.94], [10.044, 7.964, 9.627], [7.096, 7.491, 12.667], [8.077, 5.046, 8.109], [2.732, 2.581, 12.812], [6.473, 2.673, 13.41], [7.973, 3.738, 10.457], [9.88, 9.096, 13.249], [10.187, 4.694, 9.556], [0.121, 10.136, 12.214], [4.537, 0.211, 9.399], [2.091, 8.991, 9.32], [1.295, 4.756, 9.418], [4.184, 5.686, 7.997], [3.557, 9.382, 10.004], [8.884, 2.545, 8.221], [4.571, 6.675, 5.6], [6.017, 2.934, 6.363], [1.333, 4.062, 6.604], [7.082, 9.172, 12.51], [6.928, 3.88, 18.112], [8.541, 5.325, 13.143], [3.34, 9.633, 11.55], [9.097, 10.41, 7.58], [8.331, 4.795, 14.702], [2.568, 8.235, 5.619], [5.413, 1.752, 14.084], [8.727, 3.839, 7.248], [8.355, 9.654, 13.463], [6.79, 1.471, 10.003], [7.56, 3.459, 6.159], [8.446, 6.659, 12.302], [10.188, 4.301, 6.611], [5.854, 3.261, 11.946], [1.618, 2.688, 5.77], [0.97, 7.788, 8.972], [1.662, 6.324, 9.234], [0.236, 0.898, 11.237], [4.386, 8.223, 7.696], [0.114, 2.352, 12.04], [6.209, 0.022, 7.615], [9.685, 0.74, 10.005], [0.701, 8.116, 7.437], [10.209, 9.089, 5.419], [1.73, 1.318, 10.684], [1.716, 2.72, 11.631], [6.171, 10.5, 5.985], [0.667, 1.459, 7.875], [8.351, 6.278, 10.676], [8.044, 1.191, 16.829], [4.208, 7.8, 10.089], [5.818, 1.536, 5.524], [7.659, 10.104, 5.409], [1.819, 3.884, 8.126], [4.148, 8.184, 6.074], [5.887, 1.155, 8.725], [1.2, 8.951, 6.133], [4.926, 4.071, 5.971], [9.696, 1.158, 8.465], [5.078, 9.391, 5.484], [7.647, 5.868, 15.674], [7.119, 2.588, 11.132], [1.77, 10.483, 6.145], [5.759, 2.565, 7.934], [3.688, 10.845, 19.637], [4.357, 3.277, 24.001], [0.357, 10.28, 22.413], [6.856, 5.13, 20.744], [4.533, 8.364, 19.952], [5.6, 10.237, 20.265], [7.023, 8.527, 22.898], [2.432, 7.378, 15.581], [4.36, 6.776, 24.0], [3.214, 1.528, 24.423], [9.046, 10.934, 19.458], [5.656, 8.525, 24.371], [9.765, 8.266, 19.985], [0.359, 6.779, 22.413], [5.608, 10.279, 22.414], [5.606, 7.657, 16.716], [0.404, 5.027, 24.368], [8.133, 3.277, 22.61], [8.136, 6.777, 22.608], [2.765, 8.981, 19.319], [6.888, 8.608, 20.758], [7.713, 1.919, 12.507], [9.709, 5.101, 20.788], [5.953, 6.901, 20.2], [9.238, 3.076, 19.217], [1.195, 1.509, 20.743], [8.464, 5.027, 24.421], [0.494, 6.656, 20.135], [5.605, 3.278, 22.414], [3.216, 8.528, 24.422], [4.006, 1.946, 17.451], [1.601, 8.514, 20.846], [0.354, 3.276, 22.41], [9.609, 3.276, 23.997], [3.213, 5.028, 24.426], [0.135, 9.149, 14.656], [5.655, 5.026, 24.37], [9.612, 10.276, 24.001], [6.588, 1.531, 20.584], [9.608, 6.776, 23.998], [0.407, 1.528, 24.37], [8.393, 4.951, 19.32], [1.772, 5.027, 22.897], [2.886, 10.278, 22.611], [6.177, 5.552, 17.094], [5.608, 6.776, 22.413], [1.154, 10.115, 18.719], [3.195, 9.876, 14.364], [1.748, 4.955, 20.714], [8.466, 1.529, 24.425], [4.359, 10.277, 24.0], [7.022, 1.527, 22.899], [5.701, 9.676, 13.069], [10.51, 10.106, 20.372], [7.737, 1.692, 18.699], [7.284, 6.587, 18.618], [2.883, 3.278, 22.612], [2.886, 6.776, 22.611], [3.767, 7.096, 17.165], [5.656, 1.529, 24.372], [1.772, 1.526, 22.896], [1.941, 9.403, 15.715], [7.179, 3.627, 14.475], [8.134, 10.278, 22.617], [1.774, 8.527, 22.896], [4.364, 5.382, 16.236], [8.465, 8.524, 24.424], [0.406, 8.528, 24.369], [7.022, 5.027, 22.896], [1.571, 3.103, 18.568], [2.347, 1.334, 18.103], [0.468, 3.372, 20.297], [9.702, 4.174, 15.191], [4.79, 5.967, 18.737], [3.269, 9.229, 17.273], [8.525, 8.696, 17.723], [5.492, 0.123, 16.212], [1.461, 0.782, 16.325], [2.127, 7.117, 18.603], [6.514, 10.422, 18.555], [7.957, 8.274, 9.316], [9.708, 1.569, 14.986], [1.901, 4.086, 10.756], [4.118, 7.46, 13.33], [3.92, 0.709, 12.877], [4.474, 3.473, 19.946], [9.739, 7.618, 12.571], [10.026, 5.927, 18.433], [1.23, 4.945, 16.646]]}, "run_times": ["melt and quench of 2 cells with the learned potential PET-MAD, 64 runs (161 atoms): 4,298 to 8,013 s each on 4 vCPUs (AMD EPYC).", "r²SCAN relaxation, 128 runs (161 atoms): 317 to 2,439 s each on 16 vCPUs (AMD EPYC, Intel Xeon).", "HSE06 single point, 4 runs (161 atoms): 705 to 939 s each on 16 vCPUs (AMD EPYC, Intel Xeon)."]}